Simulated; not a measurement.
{"formula": "YMgRhPd", "space_group": "F-43m", "property": "relaxed structure and formation energy", "method": {"name": "r²SCAN", "program": "dft", "known_error": "On alloys and other crystals with few anions or none in our tests, it missed measured formation enthalpies by 0.05 eV per atom and volumes by 1.5% on average. Its competing phases and elements may have used any of our builds. Put on one zero, their energies agreed within 0.13 meV per atom in nine of ten, but about one magnetic run in fifty ended in another state."}, "notes": ["A learned potential took the relaxation's first steps, and DFT finished it. No distortion of lower symmetry was looked for, except any that an order of spins or orbitals brings, so the crystal may be unstable against one.", "The hull is built from a list of measured and predicted phases of these elements, in the same method. Most of those were relaxed by a learned potential and then loosely by DFT, which in a few left the potential's cell as it was.", "In our tests the cohesive energies of 22 transition metals missed by 0.4 eV per atom on average, and a compound carries its elements' errors in proportion.", "The states at the Fermi level are averaged over about 0.1 eV.", "Our list of phases has no other structure of this formula, so none was compared."], "caution": "Some of these results are doubtful; see the notes after them.", "structure": {"cell": {"a": 6.618}, "sites": [["Y", "4a", 0, 0, 0], ["Mg", "4b", 0.5, 0.5, 0.5], ["Rh", "4c", 0.25, 0.25, 0.25], ["Pd", "4d", 0.75, 0.75, 0.75]], "relaxed_in": "r²SCAN", "before_relaxation": {"source": "a calculated one from the Alexandria database", "space_group": "F-43m", "cell": {"a": 6.666}, "sites": [["Y", "4a", 0, 0, 0], ["Mg", "4b", 0.5, 0.5, 0.5], ["Rh", "4c", 0.25, 0.25, 0.25], ["Pd", "4d", 0.75, 0.75, 0.75]]}}, "values": {"formation_energy_eV_per_atom": -0.744, "energy_above_hull_meV_per_atom": 51, "cohesive_energy_eV_per_atom": 4.59, "band_gap_eV": 0.0, "states_at_fermi_level_per_eV_per_atom": 0.5, "unenhanced_sommerfeld_coefficient_mJ_per_K2_per_mol_of_atoms": 1.17, "density_g_per_cm3": 7.39, "volume_Å3_per_atom": 18.11, "magnetic_order": "none", "dimensions_of_bonding": 3, "is_polar": false, "nearest_neighbours_Å": {"Mg–Rh": 2.87, "Y–Pd": 2.87, "Y–Rh": 2.87}, "neighbours": {"Y": "4 Rh at 2.87 Å, 4 Pd at 2.87 Å and 6 Mg at 3.31 Å", "Mg": "4 Rh at 2.87 Å, 4 Pd at 2.87 Å and 6 Y at 3.31 Å", "Rh": "4 Y at 2.87 Å, 4 Mg at 2.87 Å and 6 Pd at 3.31 Å", "Pd": "4 Y at 2.87 Å, 4 Mg at 2.87 Å and 6 Rh at 3.31 Å"}, "lowest_mixture_of_other_formulas": [{"formula": "MgPd", "space_group": "Pm-3m", "share_of_atoms": 0.5, "formation_energy_eV_per_atom": -0.717, "structure_is_from": "the Materials Project"}, {"formula": "YRh", "space_group": "Pm-3m", "share_of_atoms": 0.5, "formation_energy_eV_per_atom": -0.874, "structure_is_from": "the Materials Project"}], "energy_above_that_mixture_meV_per_atom": 51}, "notes_on_the_results": {"notes": ["In a separate calculation of its elastic constants at 0 K, a strain lowered the structure's energy, so it came out mechanically unstable. These values are for it undistorted.", "The formation energy is relative to hcp Y (ferromagnetic in r²SCAN, unlike the real metal; the moments lower that metal by about 40 meV per Y atom), hcp Mg, fcc Rh and fcc Pd (ferromagnetic in r²SCAN, unlike the real metal; the moments lower that metal by about 10 meV per Pd atom).", "No lower state came from starting with parallel or opposed spins."]}, "run_times": {"relaxation_and_ground_state": ["The learned potential PET-MAD, first guess at the structure, which DFT may not use (4 atoms): 7 s on 4 vCPUs (AMD EPYC).", "r²SCAN single point, 8 runs: from 5 s (4 atoms, 5×5×5 k-mesh, spin-polarised) to 17 s (8 atoms, 256 k-points, spin-polarised, light settings) on 4 vCPUs (Intel Xeon), summing to 72 s.", "r²SCAN relaxation, 2 runs (4 atoms, 4 steps): 8 s (8×8×8 k-mesh) and 21 s (14×14×14 k-mesh) on 4 vCPUs (Intel Xeon).", "r²SCAN single point with band energies (4 atoms, 9×9×9 k-mesh, bands at 108 k-points): 10 s on 4 vCPUs (Intel Xeon).", "Together these used 7.9 vCPU-minutes."]}}